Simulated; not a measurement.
{"material": "Pm-3m ThTe(110) on P6₃/mcm Ti₅Si₃(10-11)", "family": "joints between two conductors", "design": {"substrate": "Ti5Si3", "film": "ThTe", "fit": 1}, "method": "One abrupt interface between two stoichiometric slabs in vacuum, at 0 K, with the film strained to the substrate. Indices are on the axes of each space group's standard setting. Each crystal was relaxed beforehand in r²SCAN+rVV10 in VASP. The learned potential PET-MAD ranked its faces and endings, and with D3 chose the arrangement, and but for magnetic metals and some other magnets set the film's thinning and inner displacements and each slab's far face, which DFT holds as they are. r²SCAN+rVV10 in our DFT code (PAW, 480 eV, dipole correction) relaxed up to 6 Å on each side of the interface, and the same atoms of each slab alone, for up to three pairs of endings. The values are those of the pair with the highest work of separation less the cost of its two cuts, which is the potential's less what the bare slabs gain in DFT.", "check_against_measurements": {"summary": "The works were compared with published values for 30 pairs. The 6 pairs of solid elements, whose values rest on estimated surface energies, were 0.27 J/m² off (root mean square), but the 24 of a metal on a carbide, nitride or boride, mostly measured as liquid drops and then raised by 28% (the median by which the solid metals' calculated surface energies exceed their liquids' measured surface tensions), were 1.3 J/m² too high on average, and their differences hardly beat predicting none (1.15 against 1.26 J/m²). The work functions of 41 faces, nearly all of elements, were 0.31 eV off, and 0.11 eV too low on average. Works between other compounds, and the distance, are unchecked. About a fifth of the library was added after this comparison: most of its magnets, ordered alloys and semimetals, every crystal of over 24 atoms, and those with Pr, Nd or a noble gas.", "properties": {"work of separation": {"bar": "missed, with an error in a change of 1.18 J/m², against a bar of 0.45 and 1.44 for predicting no change", "least_change_taken_as_resolved": "1.45 J/m²"}, "contact potential": {"bar": "missed, with an error in a change of 0.41 eV, against a bar of 0.30 and 0.82 for predicting no change", "least_change_taken_as_resolved": "0.45 eV"}}}, "warnings": ["Nothing tests how far the two crystals would react in time, or whether this interface could be grown. Other faces, endings or oxygen contents can give very different values."], "substrate": {"formula": "Ti5Si3", "space_group": "P6_3/mcm", "lattice_lengths_A": [7.44, 7.44, 5.104], "face": "(10-11)", "cells_in_the_ending": 1, "outer_planes_before_relaxing": "Ti, TiSi at 0.6 Å, TiSi at 1.0 Å, TiSi at 1.4 Å (the cut goes through a plane of Ti₂, and leaves it partly filled, with Ti)", "on_the_relaxed_bare_face": "each element's outermost atom lies at a depth of 0.0 Å for Ti and 0.4 Å for Si", "bare_work_function_eV": 3.62}, "film": {"formula": "ThTe", "space_group": "Pm-3m", "lattice_lengths_A": [3.852, 3.852, 3.852], "face": "(110)", "cells_in_the_ending": 1, "outer_planes_before_relaxing": "ThTe, ThTe at 2.7 Å", "on_the_relaxed_bare_face": "each element's outermost atom lies at a depth of 0.0 Å for Te and 0.3 Å for Th", "note": "The lattice lengths are the unstrained crystal's, and the bare levels the strained film's.", "bare_work_function_eV": 2.65}, "fit": "6 cells of ThTe(110) on 2 of Ti₅Si₃(10-11), with [001] along [1-210], in 122.3 Å² and 156 atoms; the film is strained by +0.6% and −3.4% in the plane and +1.4% along its normal", "values": {"work_of_separation_J_per_m2": 2.29, "shortest_distance_across_A": 2.72, "contact_potential_eV": -0.97}, "standard_errors": {"work_of_separation_J_per_m2": 0.01, "contact_potential_eV": 0.03, "shortest_distance_across_A": 0.04}, "definitions": {"work_of_separation_J_per_m2": "The energy to part the interface into two relaxed slabs, with the film still strained.", "shortest_distance_across_A": "The shortest distance between an atom of the substrate and one of the film.", "contact_potential_eV": "The film's work function less the substrate's, on the bare faces that join.", "standard_errors": "Rough allowances for tied endings, a field in a slab, charge in r²SCAN's bands or a semimetal's gap on the k-mesh. They aren't statistical, and leave out the method's own error."}, "search": ["the learned potential PET-MAD, with D3's dispersion, relaxed 30 placings of 3 pairs of endings, and has a work of separation of 2.37 J/m² for this one", "Ti₅Si₃ ends, before relaxing and in one cell of its face, in Ti, TiSi at 0.6 Å, TiSi at 1.0 Å, TiSi at 1.4 Å (the cut goes through a plane of Ti₂, and leaves it partly filled, with Ti)", "ThTe ends, before relaxing and in one cell of its face, in ThTe, ThTe at 2.7 Å"], "other_endings": ["in the same DFT with Ti₅Si₃ ending in Ti₂, TiSi at 0.6 Å, TiSi at 1.0 Å, TiSi at 1.4 Å, which ranks 0.04 J/m² behind: contact potential −0.91 eV and work of separation 2.27 J/m², with a bare work function of 3.56 eV for Ti₅Si₃ and Th–Ti nearest across (its joined cell's furthest atom, of Ti, moved 0.57 Å)", "in the same DFT with Ti₅Si₃ ending in TiSi, TiSi at 0.4 Å, TiSi at 0.8 Å, Ti₂ at 1.4 Å, which ranks 0.17 J/m² behind: contact potential −1.12 eV and work of separation 2.14 J/m², with a bare work function of 3.77 eV for Ti₅Si₃ and Th–Si nearest across (its joined cell's furthest atom, of Te, moved 3.01 Å; less sure, for a rearranged joined cell)", "another pair of endings ties with the first, in this ranking or in the potential's alone, so its values could have come first"], "bonding": "shortest distance across 2.72 Å (Te–Ti, the film's atom first); contacts within 1.17 times their covalent radii and 0.7 Å of both atoms' shortest: Te–Ti 5.7 per nm² at 2.72–3.37 Å, Th–Si 6.5 per nm² at 2.89–3.54 Å, Th–Ti 11.4 per nm² at 2.91–3.60 Å", "structure": {"cell_A": [[7.44, 0.0, 0.0], [0.0, 16.439, 0.0], [0.0, 0.0, 38.4]], "symbols": "Ti Si Ti Ti Si Ti Si Ti Ti Si Ti Ti Si Ti Si Ti Ti Si Ti Ti Si Ti Si Ti Ti Si Ti Ti Si Ti Si Ti Ti Si Ti Ti Si Ti Si Ti Ti Si Ti Ti Si Ti Si Ti Ti Si Ti Ti Si Ti Si Ti Ti Si Ti Ti Si Ti Si Ti Ti Si Ti Ti Si Ti Si Ti Ti Si Ti Ti Si Ti Si Ti Ti Si Ti Ti Si Ti Si Ti Ti Si Ti Ti Si Ti Si Ti Th Te Th Te Th Te Th Te Th Te Th Te Th Te Th Te Th Te Th Te Th Te Th Te Th Te Th Te Th Te Th Te Th Te Th Te Th Te Th Te Th Te Th Te Th Te Th Te Th Te Th Te Th Te Th Te Th Te Th Te", "substrate_atoms": 96, "positions_from_the_learned_potential_A": [[2.87, 3.26, 6.89], [5.22, 4.11, 7.3], [3.79, 6.28, 7.27], [1.91, 0.52, 7.8], [6.76, 0.48, 7.67], [0.07, 2.99, 7.83], [1.49, 5.14, 8.0], [4.65, 1.77, 8.64], [6.51, 5.92, 8.72], [2.26, 2.51, 9.26], [3.71, 4.71, 9.33], [1.84, 7.15, 9.57], [4.49, 7.17, 9.62], [0.01, 1.44, 9.98], [5.99, 3.6, 10.0], [2.79, 0.18, 10.62], [0.92, 4.33, 10.63], [5.18, 0.89, 11.19], [3.74, 3.09, 11.31], [5.58, 5.54, 11.62], [2.92, 5.56, 11.62], [3.72, 8.03, 11.96], [1.46, 1.99, 12.05], [0.93, 6.81, 12.61], [6.51, 2.7, 12.61], [5.98, 7.51, 13.22], [3.71, 1.49, 13.29], [1.85, 3.96, 13.65], [4.53, 3.96, 13.61], [3.68, 6.43, 13.94], [5.98, 0.43, 14.01], [0.92, 1.13, 14.6], [6.5, 5.18, 14.66], [1.43, 5.9, 15.31], [0.03, 8.09, 15.35], [5.57, 2.33, 15.69], [2.91, 2.33, 15.66], [3.74, 4.78, 15.91], [5.19, 7.06, 15.97], [0.88, 3.56, 16.63], [2.77, 7.8, 16.58], [5.93, 4.35, 17.25], [7.34, 6.58, 17.6], [1.73, 0.69, 17.42], [4.41, 0.71, 17.63], [3.63, 3.2, 18.11], [2.2, 5.47, 17.78], [4.53, 6.21, 18.28], [6.59, 11.48, 6.89], [1.5, 12.33, 7.3], [0.07, 14.5, 7.27], [5.63, 8.74, 7.8], [3.04, 8.7, 7.67], [3.79, 11.21, 7.83], [5.21, 13.36, 8.0], [0.93, 9.99, 8.64], [2.79, 14.14, 8.72], [5.98, 10.73, 9.26], [7.43, 12.93, 9.33], [5.56, 15.37, 9.57], [0.77, 15.38, 9.62], [3.73, 9.66, 9.98], [2.27, 11.82, 10.0], [6.51, 8.4, 10.62], [4.64, 12.54, 10.63], [1.46, 9.11, 11.19], [0.02, 11.31, 11.31], [1.86, 13.76, 11.62], [6.64, 13.78, 11.62], [7.44, 16.25, 11.96], [5.18, 10.21, 12.05], [4.65, 15.03, 12.61], [2.79, 10.92, 12.61], [2.26, 15.74, 13.19], [7.44, 9.69, 13.29], [5.59, 12.19, 13.62], [0.81, 12.17, 13.58], [7.41, 14.65, 13.9], [2.25, 8.62, 14.04], [4.65, 9.35, 14.61], [2.83, 13.39, 14.53], [5.17, 14.12, 15.25], [3.76, 16.3, 15.27], [1.88, 10.57, 15.63], [6.67, 10.55, 15.64], [0.02, 13.02, 15.85], [1.52, 15.22, 15.86], [4.67, 11.81, 16.53], [6.55, 15.99, 16.49], [2.26, 12.61, 17.03], [3.66, 14.68, 17.53], [5.39, 9.09, 17.53], [0.7, 9.16, 17.65], [7.4, 11.58, 17.99], [5.98, 13.75, 17.78], [0.91, 14.47, 18.22], [2.51, 10.59, 31.19], [4.38, 7.85, 31.51], [2.52, 7.85, 28.68], [4.38, 10.59, 28.61], [2.53, 10.59, 25.9], [4.39, 7.85, 25.9], [2.53, 7.92, 23.12], [4.42, 10.61, 23.06], [2.88, 10.8, 19.24], [4.35, 7.95, 20.34], [2.51, 5.11, 31.19], [4.38, 2.37, 31.51], [2.52, 2.37, 28.68], [4.38, 5.11, 28.61], [2.53, 5.11, 25.9], [4.39, 2.37, 25.9], [2.54, 2.34, 23.25], [4.45, 5.15, 23.21], [2.61, 5.07, 20.65], [4.52, 2.35, 20.65], [2.51, 16.07, 31.19], [4.38, 13.33, 31.51], [2.52, 13.33, 28.68], [4.38, 16.07, 28.61], [2.53, 16.07, 25.9], [4.39, 13.33, 25.9], [2.53, 13.32, 23.16], [4.38, 16.05, 23.23], [2.69, 16.25, 20.35], [4.36, 13.53, 20.47], [6.23, 10.59, 31.19], [0.66, 7.85, 31.51], [6.24, 7.85, 28.68], [0.66, 10.59, 28.61], [6.25, 10.59, 25.9], [0.67, 7.85, 25.9], [6.26, 7.83, 23.16], [0.67, 10.59, 23.27], [6.56, 10.22, 20.48], [0.65, 7.53, 20.47], [6.23, 5.11, 31.19], [0.66, 2.37, 31.51], [6.24, 2.37, 28.68], [0.66, 5.11, 28.61], [6.25, 5.11, 25.9], [0.67, 2.37, 25.9], [6.24, 2.34, 23.29], [0.66, 5.03, 23.22], [6.39, 4.82, 20.28], [0.98, 2.47, 19.46], [6.23, 16.07, 31.19], [0.66, 13.33, 31.51], [6.24, 13.33, 28.68], [0.66, 16.07, 28.61], [6.25, 16.07, 25.9], [0.67, 13.33, 25.9], [6.24, 13.34, 23.16], [0.63, 16.11, 22.93], [6.33, 16.15, 19.82], [0.66, 13.06, 20.51]], "relaxed_positions_A": [[2.87, 3.26, 6.89], [5.22, 4.11, 7.3], [3.79, 6.28, 7.27], [1.91, 0.52, 7.8], [6.76, 0.48, 7.67], [0.07, 2.99, 7.83], [1.49, 5.14, 8.0], [4.65, 1.77, 8.64], [6.51, 5.92, 8.72], [2.26, 2.51, 9.26], [3.71, 4.71, 9.33], [1.84, 7.15, 9.57], [4.49, 7.17, 9.62], [0.01, 1.44, 9.98], [5.99, 3.6, 10.0], [2.79, 0.18, 10.62], [0.92, 4.33, 10.63], [5.18, 0.89, 11.19], [3.74, 3.09, 11.31], [5.58, 5.54, 11.62], [2.92, 5.56, 11.62], [3.72, 8.03, 11.96], [1.46, 1.99, 12.05], [0.93, 6.81, 12.61], [6.51, 2.7, 12.61], [5.98, 7.51, 13.22], [3.71, 1.5, 13.31], [1.87, 3.96, 13.65], [4.55, 3.96, 13.62], [3.68, 6.43, 13.94], [5.98, 0.44, 14.03], [0.93, 1.15, 14.6], [6.51, 5.2, 14.67], [1.44, 5.9, 15.32], [0.03, 8.08, 15.31], [5.57, 2.35, 15.71], [2.9, 2.34, 15.72], [3.76, 4.81, 15.9], [5.18, 7.08, 15.96], [0.87, 3.58, 16.59], [2.77, 7.83, 16.58], [5.94, 4.36, 17.3], [7.36, 6.58, 17.56], [1.68, 0.77, 17.53], [4.35, 0.73, 17.67], [3.68, 3.27, 18.09], [2.2, 5.44, 17.77], [4.52, 6.27, 18.29], [6.59, 11.48, 6.89], [1.5, 12.33, 7.3], [0.07, 14.5, 7.27], [5.63, 8.74, 7.8], [3.04, 8.7, 7.67], [3.79, 11.21, 7.83], [5.21, 13.36, 8.0], [0.93, 9.99, 8.64], [2.79, 14.14, 8.72], [5.98, 10.73, 9.26], [7.43, 12.93, 9.33], [5.56, 15.37, 9.57], [0.77, 15.38, 9.62], [3.73, 9.66, 9.98], [2.27, 11.82, 10.0], [6.51, 8.4, 10.62], [4.64, 12.54, 10.63], [1.46, 9.11, 11.19], [0.02, 11.31, 11.31], [1.86, 13.76, 11.62], [6.64, 13.78, 11.62], [7.44, 16.25, 11.96], [5.18, 10.21, 12.05], [4.65, 15.03, 12.61], [2.79, 10.92, 12.61], [2.26, 15.74, 13.22], [7.44, 9.71, 13.3], [5.59, 12.18, 13.63], [0.82, 12.18, 13.6], [7.4, 14.65, 13.93], [2.26, 8.64, 14.04], [4.66, 9.36, 14.61], [2.82, 13.41, 14.6], [5.18, 14.12, 15.3], [3.76, 16.32, 15.29], [1.88, 10.58, 15.64], [6.68, 10.55, 15.68], [0.06, 13.03, 15.91], [1.49, 15.29, 15.9], [4.69, 11.78, 16.61], [6.52, 16.03, 16.55], [2.31, 12.56, 17.18], [3.65, 14.71, 17.48], [5.38, 9.07, 17.52], [0.63, 9.16, 17.57], [7.45, 11.61, 18.01], [5.98, 13.77, 17.79], [0.94, 14.51, 18.28], [2.59, 10.5, 31.24], [4.45, 7.76, 31.56], [2.6, 7.76, 28.74], [4.46, 10.49, 28.67], [2.61, 10.5, 25.96], [4.47, 7.76, 25.96], [2.58, 7.79, 23.19], [4.47, 10.5, 23.26], [2.71, 10.51, 19.33], [4.46, 7.84, 20.52], [2.59, 5.02, 31.24], [4.45, 2.28, 31.56], [2.6, 2.28, 28.74], [4.46, 5.01, 28.67], [2.61, 5.02, 25.96], [4.47, 2.28, 25.96], [2.62, 2.25, 23.19], [4.48, 5.03, 23.25], [2.58, 5.05, 20.6], [4.53, 2.3, 20.62], [2.59, 15.98, 31.24], [4.45, 13.24, 31.56], [2.6, 13.24, 28.74], [4.46, 15.97, 28.67], [2.61, 15.98, 25.96], [4.47, 13.24, 25.96], [2.62, 13.22, 23.19], [4.48, 15.97, 23.26], [2.69, 16.02, 20.38], [4.44, 13.2, 20.54], [6.31, 10.5, 31.24], [0.73, 7.76, 31.56], [6.32, 7.76, 28.74], [0.74, 10.49, 28.67], [6.33, 10.5, 25.96], [0.75, 7.76, 25.96], [6.32, 7.78, 23.17], [0.72, 10.5, 23.29], [6.37, 10.4, 20.42], [0.72, 7.72, 20.54], [6.31, 5.02, 31.24], [0.73, 2.28, 31.56], [6.32, 2.28, 28.74], [0.74, 5.01, 28.67], [6.33, 5.02, 25.96], [0.75, 2.28, 25.96], [6.35, 2.26, 23.21], [0.72, 5.0, 23.29], [6.39, 4.93, 20.3], [0.87, 2.27, 20.08], [6.31, 15.98, 31.24], [0.73, 13.24, 31.56], [6.32, 13.24, 28.74], [0.74, 15.97, 28.67], [6.33, 15.98, 25.96], [0.75, 13.24, 25.96], [6.31, 13.23, 23.17], [0.75, 15.96, 23.15], [6.29, 15.92, 20.01], [0.76, 13.08, 20.59]], "largest_force_eV_per_A": 0.073}, "run_times": ["structure search with the learned potential PET-MAD and D3 (156 atoms): 318 s on 16 vCPUs (AMD EPYC).", "r²SCAN+rVV10 relaxation of a slab in our DFT code, 8 runs (60 to 156 atoms): 111 to 2,026 s each on 16 vCPUs (Intel Xeon).", "r²SCAN+rVV10 single point of a slab in our DFT code, 7 runs (60 to 156 atoms): 43 to 508 s each on 16 vCPUs (AMD EPYC, Intel Xeon)."]}